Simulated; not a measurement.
{"formula": "Pt6Bi2P", "space_group": "C2/m", "property": "orbital make-up of the electronic states", "method": {"name": "r²SCAN, with Löwdin's projections of the states", "program": "our DFT code", "known_error": "In our tests on 61 crystals, our DFT code and VASP agreed within 0.05 eV on a centre and 1 point on a share nine times in ten, but another choice of orbitals often changes a share by 10 to 60% of itself, and typically moves a centre by 0.1 eV, or by 0.3 for an early metal's d and 0.7 for a metal's p."}, "notes": ["Our DFT code projects the states on free atoms' orbitals, made orthogonal by Löwdin's method, and our own script averages over energy, so counts and shares are approximate.", "A shell's centre is the mean energy of the middle 80% of its filled states, over all its element's atoms, and its marks are the means around their 10% and 90% points. Its count includes its share of the bonds, so a formally empty shell has one too.", "Energies are from the Fermi level, and states are counted down to −12 eV, or −17 for Bi 6s, Bi 6p and P 3p. A shell may have gaps between its marks, so its centre is a mean and needn't be a level. Weight in a distant band can pull a mark far out, and the centre too.", "Densities of states are of both spins, and are converged to about 5%, except beside narrow peaks and in dips. Those at the Fermi level are averaged over about 0.1 eV, so beside a steep edge they take in its tail.", "The rest of the states lies in shells that aren't named, such as most elements' outer s, or in no orbital, as between the atoms. Most metals' empty p shells aren't projected on, so their neighbours' counts and shares take in part of that weight.", "These states are calculated without spin–orbit coupling, which would split Bi 6p and Pt 5d."], "structure": {"cell": {"a": 9.992, "b": 5.681, "c": 5.958, "beta": 106.8}, "sites": [["Pt", "4i", 0.1194, 0, 0.7078], ["Pt", "8j", 0.1346, 0.2531, 0.2988], ["Bi", "4i", 0.3614, 0, 0.1584], ["P", "2a", 0, 0, 0]], "relaxed_in": "r²SCAN", "starting_structure": "a calculated one from the Alexandria database"}, "values": {"filled_shells": {"Pt 5d": {"electrons_per_atom": 9.0, "centre_eV": -3.42, "lower_mark_eV": -5.8, "upper_mark_eV": -1.4}, "Bi 6s": {"electrons_per_atom": 1.9, "centre_eV": -10.77, "lower_mark_eV": -12.7, "upper_mark_eV": -2.4}, "Bi 6p": {"electrons_per_atom": 2.8, "centre_eV": -4.48, "lower_mark_eV": -7.4, "upper_mark_eV": -1.0}, "P 3p": {"electrons_per_atom": 3.4, "centre_eV": -5.94, "lower_mark_eV": -8.4, "upper_mark_eV": -1.3}}, "states_at_the_fermi_level_per_eV_per_atom": 0.68, "mean_states_per_eV_per_atom_in_ranges_from_the_fermi_level": {"−1.5 to 0 eV": 0.6, "−0.3 to 0 eV": 0.69, "0 to 0.3 eV": 0.59, "0 to 1.5 eV": 0.41}, "shares_at_the_fermi_level_percent": {"Pt 5d": 62, "Bi 6p": 17, "P 3p": 7, "Bi 6s": 2, "the rest": 13}, "states_at_the_fermi_level_per_eV_per_atom_of_its_element": {"Pt 5d": 0.63, "Bi 6s": 0.049, "Bi 6p": 0.52, "P 3p": 0.44}}, "ground_state": {"method": "r²SCAN", "program": "our DFT code", "energy_above_hull_meV_per_atom": 110, "magnetic_order": "none"}, "notes_on_the_results": {"notes": ["Within 1.5 eV of the Fermi level the density of states, per eV and atom and averaged over about 0.1 eV, is highest (1.34) at the lower end of that range. Within 1.5 eV of the Fermi level it is lowest (0.31) at +0.80 eV."]}, "run_times": {"this_property": ["Our DFT code, r²SCAN single point with density of states (9 atoms, 384 k-points, 2,352-point k-mesh for the density of states): 40 s on 16 vCPUs (AMD EPYC)."]}}